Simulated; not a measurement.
{"formula": "PdC4N2H6Br2", "space_group": "P2_1/c", "property": "effective masses", "method": {"name": "r²SCAN+rVV10 without spin–orbit coupling or phonons, as the bare bands' conductivity masses, averaged over each edge's carriers at 300 K", "program": "The DFT code and BoltzTraP2 26.3.1"}, "notes": ["A carrier's mass is the harmonic mean over directions.", "The distance to the next band is the least at one k-point, among the states within 0.1 eV of the edge.", "A density-of-states mass gives the effective density of states at 300 K, and can lie under the conductivity mass where a band isn't parabolic.", "Values are capped at 50 mₑ. A heavier mass is only rough, and the interpolation's noise can make it far too light.", "Coordinates of k are in the reciprocal axes of the conventional cell.", "The remaining notes are on the crystal's structure and ground state.", "In a crystal of molecules, the gap in r²SCAN+rVV10 was typically 35 to 45% narrower than by G₀W₀ in our tests."], "structure": {"cell": {"a": 5.136, "b": 11.886, "c": 7.007, "beta": 89.96}, "sites": [["Pd", "2a", 0, 0, 0], ["C", "4e", 0.3754, 0.1321, 0.6025], ["C", "4e", 0.4278, 0.5902, 0.7709], ["N", "4e", 0.2695, 0.5552, 0.6715], ["H", "4e", 0.2803, 0.2061, 0.6638], ["H", "4e", 0.2289, 0.067, 0.579], ["H", "4e", 0.4654, 0.1548, 0.4664], ["Br", "4e", 0.1107, 0.6486, 0.2732]], "relaxed_in": "r²SCAN+rVV10", "starting_structure": "a measured one from the Crystallography Open Database"}, "values": {"electron_mass_mₑ": 38, "electron_masses_by_direction_mₑ": {"at 8° from [101]": 20, "along b": 50, "at 26° from [10−1]": "over 50"}, "electron_density_of_states_mass_mₑ": 19, "effective_density_of_conduction_states_at_300_K_per_cm3": 2.1e+21, "conduction_bottom_at": "near k = (0.15, 0, 0.3)", "distance_to_the_next_conduction_band_eV": 0.0, "hole_mass_mₑ": 16, "hole_masses_by_direction_mₑ": {"along b": 10, "at 16° from [10−1]": 14, "at 2° from [101]": "over 50"}, "hole_density_of_states_mass_mₑ": 16, "effective_density_of_valence_states_at_300_K_per_cm3": 1.6e+21, "valence_top_at": "Γ", "distance_to_the_next_valence_band_eV": 0.0}, "ground_state": {"method": "r²SCAN+rVV10", "program": "dft", "energy_above_hull_meV_per_atom": 275, "magnetic_order": "none"}, "notes_on_the_results": {"notes": ["Electrons, whose edge lies at a point near k = (0.15, 0, 0.3): 20.5 mₑ at 8° from [101], 49.7 along b and 100 at 26° from [10−1], with a harmonic mean of 38.0. Their density-of-states mass, with all bands and valleys, is 19.2 mₑ. At the edge's own wavevector, the next band lies 0.05 eV higher. Among the states within 0.1 eV of the edge, that vertical distance falls to zero.", "The valence band comes within 0.02 eV of its top at a point near k = (0.15, 0, 0.3) too.", "Holes, whose edge lies at Γ: 10.2 mₑ along b, 14.0 at 16° from [10−1] and 82 at 2° from [101], with a harmonic mean of 16.5. Their band comes within 0.02 eV of that edge at a point near k = (0.15, 0, 0.3), where the gap counts as direct. Their density-of-states mass, with all bands and valleys, is 15.9 mₑ. At the edge's own wavevector, the next band lies 0.11 eV lower. Among the states within 0.1 eV of the edge, that vertical distance falls to zero."], "on_the_method": {"known_error": "We have no test on crystals of molecules or on bands as narrow as its electrons' and holes', whose masses depend strongly on the functional, and whose real carriers often hop as small polarons."}}, "run_times": {"this_property": ["r²SCAN+rVV10 single point with band energies, 6 runs (30 atoms, 24 k-points): from 5 s (bands at 2 k-points) to 22 s (bands at 320 k-points) on 16 vCPUs (AMD EPYC), summing to 70 s.", "BoltzTraP2, band interpolation and Boltzmann transport (30 atoms, 6 bands, 289 irreducible k-points): 5 s on 4 vCPUs (AMD EPYC).", "Together these used 19 vCPU-minutes."]}}